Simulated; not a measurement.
{"formula": "NaAlGe", "space_group": "P4/nmm", "property": "relaxed structure and ground state", "method": {"name": "revPBE+D3", "program": "dft", "in_general": "The crystal is relaxed with density functional theory in a plane-wave PAW code, using revPBE+D3, with spin. That is revPBE, a GGA functional, with the D3(BJ) correction for dispersion forces. DFT starts from a learned potential's guess (PET-MAD or PET-OMat) where that lies near the starting structure, and from the starting structure too where the guess goes far. A few collinear magnetic orders are tried wherever a moment survives, and the relaxation keeps the starting symmetry unless such an order lowers it. All this is at 0 K, for perfectly ordered crystals, without zero-point energy, spin–orbit coupling or a Hubbard U."}, "values": {"volume_Å3_per_atom": 20.18, "density_g_per_cm3": 3.36, "formation_energy_eV_per_atom": -0.209, "band_gap_eV": 0.0, "magnetic_order": "none"}, "structure": {"origin_choice": 2, "cell": {"a": 4.094, "c": 7.226}, "sites": [["Na", "2c", 0.25, 0.25, 0.3627], ["Al", "2a", 0.75, 0.25, 0], ["Ge", "2c", 0.25, 0.25, 0.7788]], "relaxed_in": "revPBE+D3", "starting_structure": "a measured one from the Crystallography Open Database", "before_relaxation": {"space_group": "P4/nmm", "origin_choice": 2, "cell": {"a": 4.164, "c": 7.427}, "sites": [["Na", "2c", 0.25, 0.25, 0.382], ["Al", "2a", 0.75, 0.25, 0], ["Ge", "2c", 0.25, 0.25, 0.783]]}}, "measured": ["Measured at an unlisted temperature: a = 4.164 Å and c = 7.427 Å (Zeitschrift für Naturforschung B 34, 352, 1979; COD 7221266). The relaxed volume is 6.0% smaller. In the measured cell, the relaxed fractional coordinates put every atom within 0.15 Å of its measured place. One Na atom's 4 nearest Al in the measured crystal lie at a mean of 3.52 Å, and in the relaxed one the same atoms lie at a mean of 3.33 Å. One Na atom's 4 nearest Na in the measured crystal lie at a mean of 3.43 Å, and in the relaxed one the same atoms lie at a mean of 3.51 Å. Either the calculation or the measurement may be at fault, since published coordinates are often much less sure than the cell."], "notes_on_the_results": {"notes": ["Relaxed NaAlGe: space group P4/nmm, 6 atoms in the primitive cell, 20.18 Å³ per atom, 3.36 g/cm³", "Neighbours: Na has 5 Ge (1 at 3.01 and 4 at 3.07 Å), 4 Al at 3.33 Å and 4 Na at 3.51 Å. Al has 4 Ge at 2.60 Å, 4 Al at 2.89 Å and 4 Na at 3.33 Å. Ge has 4 Al at 2.60 Å and 5 Na (1 at 3.01 and 4 at 3.07 Å).", "DFT ends in this structure both from the starting structure and from a learned potential's guess.", "Formation energy: −0.209 eV per atom, from bcc Na (space group Im-3m), fcc Al (space group Fm-3m) and Ge (space group Fd-3m).", "Magnetism: no moments survive from a start with parallel spins.", "Band gap (revPBE+D3): none, as the valence and conduction bands overlap, by at least 0.25 eV. The density of states at the Fermi level, averaged over about 0.1 eV, is 0.15 per eV per atom."]}, "run_times": {"this_calculation": ["revPBE+D3 single point, 5 runs (6 atoms): from 5 s (294 k-points, light settings) to 9 s (720 k-points) on 4 vCPUs (AMD EPYC), summing to 35 s.", "revPBE+D3 relaxation, 2 runs (6 atoms): 4 s (128 k-points, 5 steps) and 9 s (294 k-points, 7 steps) on 4 vCPUs (AMD EPYC).", "revPBE+D3 single point with band energies, 3 runs (6 atoms, 384 k-points): from 7 s (bands at 47 k-points) to 15 s (bands at 186 k-points) on 4 vCPUs (AMD EPYC), summing to 30 s.", "revPBE+D3 single point with band energies (6 atoms, 384 k-points, bands at 560 k-points): 4 s on 16 vCPUs (AMD EPYC).", "s-dftd3, D3 dispersion energies at several volumes (6 atoms): 1 s on 4 vCPUs (Intel Xeon).", "Together these used 6.3 vCPU-minutes."]}}